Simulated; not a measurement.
{"formula": "Sr2Pd6Sb", "space_group": "C2/m", "property": "electric field gradients and quadrupole couplings", "method": {"name": "r²SCAN", "program": "our DFT code", "known_error": "In our tests on 74 crystals, 83 quadrupole couplings of various elements lay typically 10% from the measured ones, and within 25% four times in five, though small ones can be far off."}, "notes": ["The gradients are for atoms at rest. Vzz is the tensor's principal value of largest size. A coupling is the size of eQVzz/h, for the isotope's tabulated quadrupole moment Q (Stone, IAEA, INDC(NDS)-0833, 2021). A site's number counts its element's sites in the structure's order.", "Spin–orbit coupling is left out, which can move the gradients at and beside Sb. In our tests it moved some heavy elements' by next to nothing, and Bi's in Bi₂Se₃ by over half."], "caution": "Some of these results are doubtful; see the notes after them.", "values": {"sites": {"Sr": {"Vzz_1e21_V_per_m2": 1.52, "asymmetry": 0.01, "isotope": "87Sr", "quadrupole_coupling_size_MHz": 11.2, "highest_NQR_line_MHz": 1.87}, "Pd1": {"Vzz_1e21_V_per_m2": -5.89, "asymmetry": 0.84, "isotope": "105Pd", "quadrupole_coupling_size_MHz": 94.0, "highest_NQR_line_MHz": 25.5}, "Pd2": {"Vzz_1e21_V_per_m2": -7.62, "asymmetry": 0.62, "isotope": "105Pd", "quadrupole_coupling_size_MHz": 122, "highest_NQR_line_MHz": 34.3}, "Sb": {"Vzz_1e21_V_per_m2": -8.02, "asymmetry": 0.7, "Vzz_axis": "at 19° to its shortest bond (to Pd)", "isotope": "121Sb", "quadrupole_coupling_size_MHz": 105, "highest_NQR_line_MHz": 29.3}}}, "structure": {"cell": {"a": 10.213, "b": 5.831, "c": 6.301, "beta": 104.89}, "sites": [["Sr", "4i", 0.3621, 0, 0.1729], ["Pd", "4i", 0.1183, 0, 0.6771], ["Pd", "8j", 0.1425, 0.2613, 0.3198], ["Sb", "2a", 0, 0, 0]], "relaxed_in": "r²SCAN", "starting_structure": "a calculated one from the Alexandria database"}, "ground_state": {"method": "r²SCAN", "program": "our DFT code", "energy_above_hull_meV_per_atom": 32, "magnetic_order": "none"}, "notes_on_the_results": {"notes": ["By Löwdin's projections, Sb's p orbital along the axis of Vzz holds 1.14 electrons, and the two across it 1.08 each on average. These counts move charge from anions to cations, so they compare only between sites with like neighbours, and to about 0.03 electron. In our tests an imbalance of under 0.2 electron followed the gradient poorly.", "The gradient at Pd1 and Pd2 is what is left of large parts that cancel. In our repeats of gradients over 0.3 × 10²¹ V/m² that passed our other checks, our DFT code's and VASP's sizes differed by over a quarter at 3 of 36 sites of Pd and 12 of 55 of Pt.", "At Sr, Pd1 and Pd2, a coarser mesh of k-points may change the gradient by up to a quarter, or by 0.04 × 10²¹ V/m² where it is small.", "Where the asymmetry is near 1, Vzz's sign and axis say little."]}, "run_times": {"this_property": ["Our DFT code, r²SCAN single point with electric field gradients, 2 runs (9 atoms): 21 s (1,080 k-points) and 36 s (2,156 k-points) on 16 vCPUs (AMD EPYC).", "Our DFT code, r²SCAN single point (9 atoms, 540 k-points): 20 s on 16 vCPUs (AMD EPYC).", "Together these used 21 vCPU-minutes."]}}